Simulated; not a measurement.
{"formula": "BaSi(AsO4)2", "space_group": "C2/m", "property": "Seebeck coefficient against doping and temperature", "of": {"carriers": "holes"}, "method": {"name": "Boltzmann equation at a constant relaxation time, on r²SCAN's bands with spin–orbit coupling", "program": "The DFT code and BoltzTraP2 26.3.1", "known_error": "In our only tests with gaps over 1 eV in r²SCAN, on three oxides and TiCoSb, whose gaps reach 2.2 eV, it fell short of all 14 measured coefficients, typically by a third."}, "notes": ["BoltzTraP2 interpolated the bands from 292 k-points that symmetry leaves distinct, and misses further points near the edges by about 1 meV.", "Each mass is that of one parabolic band with as many holes and the same conductivity or Seebeck coefficient.", "While one sign of carrier conducts, the coefficient depends on how the relaxation time changes with energy, and not on its length. The second set of values has scattering in proportion to the density of states, which in doped crystals missed measurements by more, nearly always falling short, and sometimes had the wrong sign.", "Doping only moves the Fermi level in the static crystal's bands, which is crude at 10²¹ per cm³. Phonon drag and polarons are left out, and whether the crystal can be so doped or so heated isn't calculated.", "The remaining notes are on the crystal's structure and ground state.", "The gap in r²SCAN is typically 20 to 30% too narrow, by our tests."], "caution": "Some of these results are doubtful; see the notes after them.", "values": {"net_doping_per_cm3": [1e+18, 1e+19, 1e+20, 1e+21], "seebeck_coefficient_microvolt_per_K": {"300 K": [705, 506, 309, 121], "600 K": [765, 567, 368, 171], "900 K": [794, 596, 397, 198]}, "seebeck_coefficient_with_scattering_by_density_of_states_microvolt_per_K": {"300 K": [675, 477, 282, 113], "600 K": [760, 562, 364, 174], "900 K": [794, 596, 398, 200]}, "seebeck_coefficient_by_axis_microvolt_per_K": {"best conducting": {"300 K": [713, 515, 318, 130], "600 K": [772, 574, 376, 176], "900 K": [797, 599, 400, 199]}, "second": {"300 K": [670, 472, 273, 75], "600 K": [724, 526, 328, 137], "900 K": [776, 578, 380, 196]}, "third": {"300 K": [744, 546, 346, 129], "600 K": [782, 584, 384, 168], "900 K": [793, 595, 394, 176]}}, "conductivity_over_relaxation_time_1e18_per_ohm_m_s": {"300 K": [0.012, 0.12, 1.2, 11], "600 K": [0.01, 0.1, 1.0, 9.8], "900 K": [0.0094, 0.094, 0.93, 9.0]}, "conductivity_over_relaxation_time_by_axis_1e18_per_ohm_m_s": {"best conducting": {"300 K": [0.026, 0.26, 2.6, 26], "600 K": [0.025, 0.25, 2.5, 24], "900 K": [0.023, 0.23, 2.3, 22]}, "second": {"300 K": [0.0078, 0.078, 0.75, 5.5], "600 K": [0.005, 0.049, 0.48, 4.0], "900 K": [0.0039, 0.039, 0.38, 3.5]}, "third": {"300 K": [0.0012, 0.012, 0.12, 1.3], "600 K": [0.0013, 0.013, 0.13, 1.2], "900 K": [0.0012, 0.012, 0.12, 1.1]}}, "fermi_level_below_the_valence_band_top_eV": {"300 K": [-0.15, -0.09, -0.03, 0.05], "600 K": [-0.35, -0.23, -0.11, 0.03], "900 K": [-0.57, -0.39, -0.21, -0.01]}, "conductivity_mass_in_electron_masses": {"300 K": [2.4, 2.4, 2.4, 2.6], "600 K": [2.7, 2.7, 2.7, 2.9], "900 K": [3.0, 3.0, 3.0, 3.1]}, "seebeck_mass_in_electron_masses": {"300 K": [5.1, 5.1, 5.1, 4.5], "600 K": [4.1, 4.1, 4.1, 3.7], "900 K": [3.4, 3.4, 3.4, 3.1]}, "highest_power_factor_over_relaxation_time_1e10_W_per_m_K2_s": {"300 K": 17, "600 K": 29, "900 K": 35}, "doping_at_that_power_factor_per_cm3": {"300 K": 5e+20, "600 K": 9e+20, "900 K": 1e+21}, "seebeck_coefficient_at_that_power_factor_microvolt_per_K": {"300 K": 168, "600 K": 181, "900 K": 198}, "gap_of_these_bands_eV": 4.38}, "structure": {"cell": {"a": 8.02, "b": 5.197, "c": 7.739, "beta": 94.76}, "sites": [["Ba", "2a", 0, 0, 0], ["Si", "2c", 0, 0, 0.5], ["As", "4i", 0.3687, 0, 0.6878], ["O", "4i", 0.2176, 0, 0.5252], ["O", "4i", 0.3178, 0, 0.8915], ["O", "8j", -0.0062, 0.2377, 0.668]], "relaxed_in": "r²SCAN", "starting_structure": "a calculated one from the Open Quantum Materials Database"}, "ground_state": {"method": "r²SCAN", "program": "dft", "energy_above_hull_meV_per_atom": 42, "magnetic_order": "none"}, "notes_on_the_results": {"notes": ["The bands have a gap of 4.38 eV, against a gap of 4.38 eV without spin–orbit coupling.", "Within 0.3 eV of their top, the valence bands have maxima at the zone-boundary point k = (1, 0, 0) (one valley) and at the zone-boundary point k = (0, 0, 0.5) (one valley, 0.14 eV lower). Here k is in the reciprocal axes of the conventional cell. Valleys with a barrier of under 15 meV between them count as one.", "The values without an axis are for grains of all orientations side by side. In so low a symmetry the axes are the conductivity's principal ones, which are found anew at each doping and temperature. It can conduct under 5% as well along the third as it does at best, so the coefficient there is of little use.", "The highest power factor is sought among the dopings of 10¹⁷ to 10²¹ per cm³ that give the coefficient the carriers' own sign, and leave the Fermi level within 0.5 eV of the gap. At 900 K it is still rising at one of those limits."]}, "run_times": {"this_property": ["r²SCAN+SOC single point with band energies, 3 runs (12 atoms, 64 k-points): from 18 s (bands at 64 k-points) to 41 s (bands at 190 k-points) on 16 vCPUs (Intel Xeon), summing to 89 s.", "BoltzTraP2, band interpolation and Boltzmann transport (12 atoms, 9 bands, 292 irreducible k-points): 5 s on 4 vCPUs (Intel Xeon).", "BoltzTraP2, band interpolation and search for valleys (12 atoms, 9 bands, 292 irreducible k-points): 3 s on 4 vCPUs (Intel Xeon).", "Together these used 24 vCPU-minutes."]}}